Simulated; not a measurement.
{"formula": "BaSi2O5", "space_group": "Pnma", "property": "the electronic and static permittivities, Born charges and optical vibrations at Γ", "method": {"name": "the dielectric response, starting from the crystal as relaxed in r²SCANh", "program": "our DFT code", "run_in": "r²SCANh", "as_run": ["Our DFT code calculated the response to a field and the vibrations at Γ by perturbation theory in r²SCANh, for the relaxed crystal. The force constants come from a coarser k-mesh than usual, and are corrected by the change that r²SCAN shows between the two."], "by_quantity": ["birefringence: r²SCANh, of the electrons alone, at long wavelengths; in size", "refractive index: r²SCANh, of the electrons alone, at long wavelengths"], "in_general": "Perturbation theory gives the electronic permittivity and, except in most magnets, the Born charges. Where it can't take the ground state's functional, another stands in. Harmonic vibrations give the ions' part. Against measurements, r²SCAN's electronic permittivity was typically 5% off (HSE06's 2%), at worst 31% high or 66% low, and the top frequency 3%. Across 120 crystals, r²SCAN's static permittivity was typically 4% off below 20, and 21% above. Our DFT code gives the electrons' response and force constants. A repeat uses VASP. Our own scripts take slopes where runs give only forces or Berry phases, impose symmetry and sum rules, find the modes, and apply Gonze and Lee's formulas."}, "notes": ["Our DFT code calculated the response to a field and the vibrations at Γ by perturbation theory in r²SCANh, for the relaxed crystal. The force constants come from a coarser k-mesh than usual, and are corrected by the change that r²SCAN shows between the two."], "values": {"electronic_permittivity": 2.56, "static_permittivity": 7.6, "refractive_index": 1.601, "birefringence": 0.026, "lowest_optical_vibration_at_Γ_in_cm⁻¹": 53, "highest_vibration_at_Γ_without_the_longitudinal_shift_in_cm⁻¹": 1190, "highest_vibration_at_Γ_with_the_longitudinal_shift_in_cm⁻¹": 1191}, "structure": {"cell": {"a": 13.538, "b": 7.687, "c": 4.628}, "sites": [["Ba", "4c", 0.0437, 0.25, 0.2156], ["Si", "8d", 0.1835, 0.5481, 0.6383], ["O", "4c", 0.3382, 0.25, 0.0468], ["O", "8d", 0.0867, 0.0375, 0.7618], ["O", "8d", 0.2191, 0.0534, 0.3462]], "relaxed_in": "r²SCANh", "starting_structure": "a measured one from the Crystallography Open Database"}, "notes_on_the_results": {"notes": ["Electronic permittivity ε∞, with the ions held: 2.60 along a, 2.58 along b and 2.52 along c, with a mean of 2.56. Well below the gap and above the vibrations, the mean gives a refractive index of 1.601, and the birefringence is 0.026.", "Born charges in e, as means over directions: Ba +2.61, Si +3.13, O1 −1.80 (principal values −2.93, −1.37 and −1.10), O2 −1.76 (principal values −2.12, −1.68 and −1.48), O3 −1.78 (principal values −2.77, −1.54 and −1.04).", "Static permittivity, with the ions free and the cell held: 6.31 along a, 8.05 along b and 8.29 along c, with a mean of 7.55. Of the 4.99 that the ions add to the mean, 1.21 comes from the vibration at 93 cm⁻¹ (kinetic energy 51% Ba, 29% O and 20% Si), 1.14 from that at 111 cm⁻¹ (49% Ba, 31% O and 20% Si) and 0.54 from that at 134 cm⁻¹ (56% O, 32% Ba and 11% Si). The polar vibrations' mean frequency, weighted by what each adds and taken over inverse squares, is 130 cm⁻¹.", "Optical vibrations at Γ, without the longitudinal shift, run from 53 to 1190 cm⁻¹, and number 93. The lowest one's kinetic energy is 70% O and 27% Si, and the highest one's 61% O and 38% Si. With the field that a long polar wave brings, the highest frequency in any direction is 1191 cm⁻¹."]}, "run_times": {"this_calculation": ["Our DFT code, r²SCANh DFPT Γ-point phonons with their ground state (32 atoms, 8 k-points): 28 min on 16 vCPUs (AMD EPYC).", "Our DFT code, r²SCAN DFPT Γ-point phonons with their ground state, 2 runs (32 atoms): 35 s (8 k-points) and 49 s (24 k-points) on 16 vCPUs (AMD EPYC).", "Our DFT code, r²SCANh single point (32 atoms, 6 k-points): 12 s on 16 vCPUs (AMD EPYC).", "Our DFT code, r²SCANh DFPT permittivity and Born charges with their ground state (32 atoms, 6 k-points): 4.7 min on 16 vCPUs (AMD EPYC).", "Together these used 9.2 vCPU-hours."]}}